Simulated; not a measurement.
{"formula": "V3Ir3Pt2", "space_group": "Immm", "property": "plasma frequency and Fermi velocity", "method": {"name": "r²SCAN", "program": "The DFT code and BoltzTraP2 26.3.1", "known_error": "In our tests on 28 metals, its plasma frequencies missed the measured ones by 13% in the median and were mostly too high, most of all in the magnets Fe and FeSn, at 1.7 and 2.6 times the measured."}, "notes": ["BoltzTraP2 interpolated the bands from 2844 irreducible k-points. The sums over the Fermi surface are at 300 K, without spin–orbit coupling. The plasma frequency is Drude's, unscreened. All electrons are taken to have one mean free path λ, which isn't calculated. Correlations that make electrons heavier are left out.", "These are the figures of the magnetic order that is given, and can change much with that order."], "caution": "The crystal's structure or ground state is in some doubt; see the notes after the results.", "structure": {"cell": {"a": 3.735, "b": 3.836, "c": 15.596}, "sites": [["V", "2a", 0, 0, 0], ["V", "4j", 0.5, 0, 0.379], ["Ir", "2c", 0.5, 0.5, 0], ["Ir", "4j", 0.5, 0, 0.1216], ["Pt", "4i", 0, 0, 0.2528]], "relaxed_in": "r²SCAN", "starting_structure": "a calculated one from the Alexandria database"}, "values": {"plasma_frequency_eV": 4.25, "rms_fermi_velocity_1e5_m_per_s": 3.91, "resistivity_times_mean_free_path_1e-16_ohm_m2": 11.9, "lowest_plasma_frequency_eV": 3.24, "highest_plasma_frequency_eV": 4.85, "resistivity_times_mean_free_path_along_best_axis_1e-16_ohm_m2": 9.0, "resistivity_times_mean_free_path_along_worst_axis_1e-16_ohm_m2": 22.5}, "ground_state": {"method": "r²SCAN", "program": "dft", "energy_above_hull_meV_per_atom": 95, "magnetic_order": "antiferromagnetic", "kind_of_order_is_decided_in_this_method": false}, "notes_on_the_results": {"notes": ["The plasma frequency is 4.85 eV along b, 4.49 along a and 3.24 along c, with a root mean square of 4.25. On their own k-mesh, these sums have 0.63 states per eV and atom at the Fermi level.", "The resistivity times λ is 9.00 × 10⁻¹⁶ Ω m² along b, 10.4 along a and 22.5 along c, with a harmonic mean of 11.9.", "The remaining notes are on the crystal's structure and ground state.", "The magnetic order is undecided, since the lowest states are too close to rank with confidence. Only some starts reach its moments, and DFT often gives such a metal moments that the real one lacks, so this one's may not be real."]}, "run_times": {"this_property": ["r²SCAN single point with band energies, 20 runs (16 atoms, 400 k-points, spin-polarised): from 39 s (bands at 75 k-points) to 2.3 min (bands at 355 k-points) on 16 vCPUs, summing to 24 min.", "BoltzTraP2, band interpolation and Boltzmann transport, 5 runs (16 atoms, 36 bands): from 6 s (75 irreducible k-points) to 55 s (2,844 irreducible k-points) on 4 vCPUs (Intel Xeon), summing to 96 s.", "Together these used 6.5 vCPU-hours."]}}